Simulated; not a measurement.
{"formula": "TiMn3Co4", "space_group": "Im-3m", "property": "Bader charges", "method": {"name": "r²SCAN, with Bader's analysis of the density", "program": "our DFT code", "known_error": "In our tests on over 100 crystals, our DFT code's and VASP's mean charges of an element differed by 0.01 e in the median, and by about 0.3 e at most, in perchlorates, where our DFT code's match a calculation with all the electrons."}, "notes": ["A Bader charge is not an oxidation state: in a salt it's usually smaller, and in an alloy it also counts how the atoms share the space.", "Our own script averages the atoms' charges, and gives any maximum of the density on a bond between two like atoms of a non-metal or metalloid to those atoms.", "Electrons between the atoms, as in an electride, count as an atom's unless the density has a maximum there.", "The remaining notes are on the crystal's structure and ground state.", "r²SCAN puts the magnetic metals Cr, Fe and Co too low in energy beside many of their compounds, so one that has been made can seem unstable, most of all where that element is among its competing phases.", "r²SCAN can give a metal moments that are too large, or that the real one lacks, and can choose the wrong order.", "r²SCAN's large moments on Mn made several metals' volumes over 5% too large in our tests."], "values": {"mean_charges_e": {"Ti": 1.37, "Mn": 0.41, "Co": -0.65}, "mean_basin_volumes_Å3": {"Ti": 9.1, "Mn": 11.1, "Co": 13.4}}, "structure": {"cell": {"a": 5.766}, "sites": [["Ti", "2a", 0, 0, 0], ["Mn", "6b", 0, 0.5, 0.5], ["Co", "8c", 0.25, 0.25, 0.25]], "relaxed_in": "r²SCAN", "starting_structure": "a calculated one from the Alexandria database"}, "ground_state": {"method": "r²SCAN", "program": "our DFT code", "energy_above_hull_meV_per_atom": 6, "magnetic_order": "ferrimagnetic"}, "run_times": {"this_property": ["Our DFT code, r²SCAN single point with Bader charges (8 atoms, 10×10×10 k-mesh, spin-polarised): 43 s on 4 vCPUs (AMD EPYC)."]}}